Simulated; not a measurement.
{"formula": "Y2AuZn4Al3", "space_group": "P-4m2", "property": "optical response and colour of a metal", "method": {"name": "r²SCAN", "program": "dft", "known_error": "In our tests on 21 metals, its reflectance near 633 nm missed the measured one by 4 percentage points in the median, but by 19 to 28 in copper, TiN and AuAl₂, and in an earlier test by 38 in VN."}, "notes": ["The spectrum is that of independent particles, without local fields or spin–orbit coupling. The free electrons' damping isn't calculated, but taken as 0.1 eV. The transitions between bands are smeared by 0.1 eV, and their lifetimes, which would smooth peaks and dips, are left out.", "A reflectance is a flat surface's at normal incidence, and the colour is that of its mirror reflection in daylight. They and ε are means over polarisations. The film is free-standing and has that mean ε, and the sunlight is AM1.5G. The sphere is far smaller than the wavelength, and a value for a range is a mean over photon energy. The dip is the lowest clear local minimum from 390 to 750 nm, and its place is only rough.", "The lowest plasmon is taken as the first energy at which ε₁ rises through zero with an ε₂ under 2, or under 5 if that zero is sharp. The strongest peak of energy loss can lie far higher. Over 8 eV ε₁ often grazes zero, so the plasmon can be many eV wide, and another zero could have counted. Its energy hasn't been tested against measurement."], "structure": {"cell": {"a": 4.144, "c": 10.747}, "sites": [["Y", "2g", 0, 0.5, 0.2535], ["Au", "1a", 0, 0, 0], ["Zn", "1c", 0.5, 0.5, 0.5], ["Zn", "1d", 0, 0, 0.5], ["Zn", "2g", 0, 0.5, 0.8576], ["Al", "1b", 0.5, 0.5, 0], ["Al", "2g", 0, 0.5, 0.6338]], "relaxed_in": "r²SCAN", "starting_structure": "a calculated one from the Alexandria database"}, "values": {"unscreened_plasma_energy_of_free_electrons_eV": 5.2, "least_unscreened_plasma_energy_over_polarisations_eV": 5.06, "polarisation_of_plasmon_and_onset": "none, as they are those of the mean ε", "lowest_plasmon_eV": 13.36, "interband_onset_eV": null, "reflectance_percent": {"450 nm": 49, "550 nm": 52, "633 nm": 51, "650 nm": 52}, "permittivity_at_633_nm": {"ε1": -0.66, "ε2": 16}, "dip_in_reflectance": {"wavelength_nm": 450, "reflectance_percent": 49}, "interband_ε2": {"0.5 eV": 57, "0.75 eV": 35, "1 eV": 24, "1.25 eV": 22, "1.5 eV": 20, "2 eV": 16, "3 eV": 17, "5 eV": 7.3}, "plasmonic_quality_−ε1/ε2_at_633_nm": 0.04, "colour_CIELAB": {"L*": 77, "a*": -1, "b*": 2, "C*": 2}, "sunlight_absorbed_by_an_opaque_piece_percent": 39, "daylight_through_a_10_nm_film_percent": 26, "width_of_hyperbolic_range_eV": 0.0, "absorption_of_a_small_sphere_in_water_um2_per_um3": {"400 to 700 nm": 15, "700 to 1350 nm": 6.4}, "mean_interband_ε2_from_800_to_2500_nm": 29}, "ground_state": {"method": "r²SCAN", "program": "dft", "energy_above_hull_meV_per_atom": 78, "magnetic_order": "none"}, "notes_on_the_results": {"notes": ["The free electrons' plasma energy is 5.20 eV (5.3 across c and 5.1 along c). The mean ε₁ first rises through zero at 2.01 eV, but with an ε₂ of 16 that is too damped to count as a plasmon. The lowest zero that is sharp, or has little loss, is the plasmon at 13.36 eV.", "The mean ε₂ of the transitions between bands is already over 1 at 0.3 eV, the lowest energy that is looked at, so no onset is given. A clear window, in which it stays under 1 just above the plasmon, is looked for only where the plasmon lies under 5 eV.", "At 633 nm, by axis, ε is −1.0 + 17i across c and 0.13 + 14i along c. Depending on the polarisation, it reflects 52% across c and 48% along c, a contrast of 4 points.", "The absorption of a small sphere of it in water has no strong, clear peak between 0.5 and 5 eV, but rises to 66 μm² per μm³ by 5 eV. The sphere's plasmon needs ε₁ near −3.5 and a small ε₂.", "From 2.20 eV to 2.70 eV, ε₁ is negative for one polarisation and positive for another, and that is the widest of several such stretches. But to count as hyperbolic it has to be larger in size than ε₂ in both, and no such range is 0.05 eV wide. Within that stretch it comes nearest at 2.48 eV, where ε is −1.2 + 16i across c and 1.1 + 15i along c."]}, "run_times": {"this_property": ["r²SCAN single point with independent-particle optics (10 atoms, 324 k-points, 162-point k-mesh for the optics, 116 bands, k·p interpolation between the k-points): 97 s on 4 vCPUs (Intel Xeon)."]}}